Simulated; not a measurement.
{"fragment": "SiH2OCH(CH3)2", "formula": "SiC3H9O", "face": "C54-TiSi₂(131)", "about": "Part of a network of reactions for the thermal atomic layer deposition of TiSi2 on itself. The slab was cut from the crystal at rev-vdW-DF2's lattice (a = 4.805, b = 8.267, c = 8.541 Å), and is 7.5 Å thick, with its lowest 50% of atoms held and Si and Ti outermost. In rev-vdW-DF2 its surface energy is 10% above that of the lowest face that was tried, (111), at chemical potentials midway between those of the film's equilibria with its two neighbouring solids. In rev-vdW-DF2's tests of this slab with Cl, CO and an adatom, a finer k-mesh than the energies' moved an energy of adsorption by up to 0.01 eV (0.8%), a wider cell (where the site was the same) by 0.008 eV (0.5%), and more held layers by 0.01 eV (0.7%), where the percentages are of those energies' mean size. By rev-vdW-DF2's static energies this ending would take up more Si even at the film's Si-poor limit, so a lone fragment here binds to a face that would probably be partly covered. The film is taken to be this form of the crystal, though it may grow in another, or be amorphous.", "method": "Plane-wave PAW DFT. rev-vdW-DF2 made the structures and vibrations, from starts that learned potentials proposed, and r²SCAN+rVV10, optB88-vdW and RPBE are single points on those structures. optB88-vdW is close kin to rev-vdW-DF2, so their agreement shows little, and RPBE has no dispersion, so it binds large fragments too weakly. A star marks what is adsorbed. Each fragment is alone in its cell on a clean face, where a film that grows is crowded and rough. Energies are electronic, with no zero-point energy unless they say so. The slab is Ti24Si48, with its lowest 36 atoms held, in a cell of 1.11 nm² by 25 Å, with a dipole correction. Its k-mesh is 2×2 shifted for structures and 3×3 shifted for energies, which are extrapolated from a Gaussian smearing of 0.2 eV. Each energy had a search for lower electronic states. rev-vdW-DF2's also tested for a magnet, and the other methods have spin only where it found one. Free molecules and solids were relaxed in rev-vdW-DF2 too, in cells and meshes of their own, and each method has one cutoff for them and the slab. Atoms count as bonded within 1.22 times the sum of their covalent radii plus 0.1 Å, and hollows of different stacking aren't told apart. Wavenumbers are with the slab held still, so by the reduced mass the stretch of a bond to one of its atoms is too low, by up to about half where that atom is much the lighter.", "search": "The learned potential PET-MAD relaxed 112 starts, which were made by docking it at random sites. It then tried 96 changes to the lowest. Another learned potential relaxed 144 more starts. DFT relaxed 5 of the proposed structures.", "known_errors": ["Against 9 binding energies of H, O and small molecules on Ru, Rh and Ir, derived from measurements, the mean absolute error was 0.33 eV (29% of the mean size) in rev-vdW-DF2, 0.49 (43%) in r²SCAN+rVV10, 0.33 (29%) in optB88-vdW and 0.29 (25%) in RPBE. In rev-vdW-DF2, all of them were too strong. RPBE's error is mostly that of NH₃ and two alkanes, which it binds too weakly or not at all. In rev-vdW-DF2, 7 differences between them of over 0.2 eV (0.61 on average) were 25% off, and 100% had the right sign. So rev-vdW-DF2 missed our pass mark (0.2 eV and 25%, with differences under 50% off and 85% right in sign). Trends between faces are barely tested. No measured case had a halogen, a precursor or a large ligand, or was on Mo or a compound.", "A random 75 early fragments were searched again, about three times as hard and from another seed. In rev-vdW-DF2 that found a state over 0.1 eV lower (3% of a mean formation energy) in 6 of them, by at most 0.8 eV. The larger ones among them had had about 50 to 65 starts on PET-MAD, where later ones have 112."], "first_starts_that_became_something_else_on_PET-MAD": {"SiHOCH(CH3)2* + H*": 1, "CH3CH(CH3)O* + SiH2*": 1}, "formation_energy_eV": {"reaction": "3 CH4(g) + H2O(g) + SiH4(g) → SiH2OCH(CH3)2* + 4.5 H2(g)", "rev-vdW-DF2": -0.76, "r²SCAN+rVV10": -0.7, "optB88-vdW": -0.79, "RPBE": 0.94, "range": "1.73 eV, 217% of their mean size (0.09 eV without RPBE)", "signs": "differ, but only by RPBE's"}, "in_rev-vdW-DF2": {"bonded": "O to 1 Ti; Si to 3 Si and 2 Ti; H to 1 Ti", "bonds_to_the_slab_Å": {"O11–Ti(s)": [2.09], "Si12–Si(s)": [2.52, 2.59, 2.59], "Si12–Ti(s)": [2.71, 2.95], "H14–Ti(s)": [1.91]}, "own_bonds_Å": {"C1–C5": 1.52, "C5–C7": 1.52, "C5–O11": 1.46, "O11–Si12": 1.79, "Si12–H13": 1.51, "Si12–H14": 1.67}, "bader_charge_e": -0.38, "bader_charges_e": {"C1": 0.01, "C5": 0.45, "C7": 0.02, "O11": -1.33, "Si12": 1.69}, "work_function_eV": {"clean": 4.38, "with_it": 3.94}, "d_band_centre_of_the_bonded_atoms_when_clean_eV": 0.95, "largest_move_of_a_slab_atom_Å": 0.19, "wavenumbers_cm-1": "32 56 70 118 124 213 231 231 259 313 348 420 428 519 582 683 816 820 899 907 916 1084 1124 1158 1241 1285 1314 1322 1352 1367 1426 1430 1443 1449 2042 2920 2927 2936 2992 3009 3016 3018", "structure_Å": "C1 0.00 0.00 3.42; H2 0.36 0.02 4.46; H3 0.88 -0.17 2.77; H4 -0.44 0.98 3.17; C5 -1.02 -1.11 3.23; H6 -1.91 -0.92 3.86; C7 -0.47 -2.50 3.51; H8 0.40 -2.70 2.86; H9 -1.23 -3.27 3.32; H10 -0.14 -2.57 4.56; O11 -1.50 -1.06 1.85; Si12 -3.18 -1.28 1.29; H13 -3.85 -0.73 2.52; H14 -3.50 -2.86 1.71; Ti(s) -0.65 -0.37 0.07; Si(s) -2.05 -2.34 -0.79; Si(s) -4.96 -1.11 -0.58; Si(s) -3.23 0.82 -0.11; Ti(s) -4.17 -3.45 0.02"}, "run_times": ["a search for a fragment's poses with the learned potential PET-MAD (86 atoms): 1,076 s on 16 vCPUs (Intel Xeon).", "relaxations with a learned potential, and not DFT (86 atoms): 26 s on one shared H100.", "rev-vdW-DF2 relaxation of a slab, 6 runs (72 to 86 atoms): 31 to 346 s each on 16 vCPUs (AMD EPYC, Intel Xeon).", "rev-vdW-DF2 single point on a slab, with a search for lower electronic states, 3 runs (72 to 86 atoms): 14 to 420 s each on 16 vCPUs (AMD EPYC, Intel Xeon).", "r²SCAN+rVV10 single point on a slab, with a search for lower electronic states, 2 runs (72 to 86 atoms): 104 to 122 s each on 16 vCPUs (AMD EPYC).", "optB88-vdW single point on a slab, with a search for lower electronic states, 2 runs (72 to 86 atoms): 31 to 90 s each on 16 vCPUs (AMD EPYC, Intel Xeon).", "RPBE single point on a slab, with a search for lower electronic states, 2 runs (72 to 86 atoms): 34 to 40 s each on 16 vCPUs (AMD EPYC, Intel Xeon).", "rev-vdW-DF2 force constants of an adsorbate by finite differences in the DFT code, 3 runs (86 atoms): 498 to 735 s each on 16 vCPUs (AMD EPYC, Intel Xeon)."]}